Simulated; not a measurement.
{"formula": "C9H13NO2S", "space_group": "P2_1", "property": "effective masses", "method": {"name": "r²SCAN+rVV10 without spin–orbit coupling or phonons, as the bare bands' conductivity masses, averaged over each edge's carriers at 300 K", "program": "The DFT code and BoltzTraP2 26.3.1"}, "notes": ["A carrier's mass is the harmonic mean over directions.", "The distance to the next band is the least at one k-point, among the states within 0.1 eV of the edge.", "A density-of-states mass gives the effective density of states at 300 K, and can lie under the conductivity mass where a band isn't parabolic.", "Coordinates of k are in the reciprocal axes of the conventional cell.", "The remaining notes are on the crystal's structure and ground state.", "In a crystal of molecules, the gap in r²SCAN+rVV10 was typically 35 to 45% narrower than by G₀W₀ in our tests."], "values": {"electron_mass_mₑ": 6.2, "electron_masses_by_direction_mₑ": {"along a": 3.7, "along b": 5.3, "normal to the ab plane": 36}, "electron_density_of_states_mass_mₑ": 6.7, "effective_density_of_conduction_states_at_300_K_per_cm3": 4.3e+20, "conduction_bottom_at": "zone-boundary point k = (0.5, 0, −0.5)", "distance_to_the_next_conduction_band_eV": 0.0, "hole_mass_mₑ": 14, "hole_masses_by_direction_mₑ": {"at 3° from a": 10, "along b": 11, "at 3° from the normal to the ab plane": 34}, "hole_density_of_states_mass_mₑ": 8.9, "effective_density_of_valence_states_at_300_K_per_cm3": 6.6e+20, "valence_top_at": "zone-boundary point k = (0.5, 0, 0)", "distance_to_the_next_valence_band_eV": 0.03}, "structure": {"cell": {"a": 8.011, "b": 5.709, "c": 10.132, "beta": 96.43}, "sites": [["C", "2a", 0.1002, 0.0016, 0.3452], ["C", "2a", 0.1403, 0.0701, 0.4765], ["C", "2a", 0.1521, 0.7828, 0.3048], ["C", "2a", 0.2351, 0.928, 0.568], ["C", "2a", 0.2492, 0.6393, 0.3944], ["C", "2a", 0.2715, 1, 0.7105], ["C", "2a", 0.2929, 0.7117, 0.525], ["C", "2a", 0.3695, 0.833, 0.0557], ["C", "2a", 0.3984, 0.558, 0.6207], ["H", "2a", 0.0115, 0.8197, 0.1233], ["H", "2a", 0.0274, 0.1156, 0.2752], ["H", "2a", 0.0956, 0.2379, 0.5083], ["H", "2a", 0.2196, 0.1726, 0.7267], ["H", "2a", 0.2156, 0.8765, 0.7756], ["H", "2a", 0.2879, 0.4683, 0.3631], ["H", "2a", 0.3, -0.0104, 0.0211], ["H", "2a", 0.3376, 0.5319, 0.7111], ["H", "2a", 0.4066, 0.0027, 0.7425], ["H", "2a", 0.4205, 0.3876, 0.5776], ["H", "2a", 0.4545, 0.7783, 0.9847], ["H", "2a", 0.4383, 0.8644, 0.1531], ["H", "2a", 0.5208, 0.6384, 0.6515], ["O", "2a", 0.1223, 0.5771, 0.9458], ["O", "2a", 0.3123, 0.4059, 0.1309], ["N", "2a", 0.0949, 0.706, 0.1733], ["S", "2a", 0.2237, 0.6061, 0.0722]], "relaxed_in": "r²SCAN+rVV10", "starting_structure": "a measured one from the Crystallography Open Database"}, "ground_state": {"method": "r²SCAN+rVV10", "program": "dft", "energy_above_hull_meV_per_atom": 155, "magnetic_order": "none"}, "notes_on_the_results": {"notes": ["The conduction band comes within 0.02 eV of its bottom at the zone-boundary point k = (0.5, 0, 0) too.", "The remaining notes are on the crystal's structure and ground state.", "Its volume ends 8% smaller than in the measured structure from which it began. The calculation leaves out thermal and zero-point expansion."], "on_the_method": {"known_error": "We have no test on crystals of molecules or on bands as narrow as its electrons' and holes', whose masses depend strongly on the functional, and whose real carriers often hop as small polarons."}}, "run_times": {"this_property": ["r²SCAN+rVV10 single point with band energies, 6 runs (52 atoms, 24 k-points): from 10 s (bands at 1 k-point) to 81 s (bands at 320 k-points) on 16 vCPUs (AMD EPYC), summing to 3.9 min.", "BoltzTraP2, band interpolation and Boltzmann transport (52 atoms, 6 bands, 457 irreducible k-points): 3 s on 4 vCPUs (AMD EPYC).", "Together these used 62 vCPU-minutes."]}}